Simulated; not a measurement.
{"material": "amorphous SiO₂/largely crystalline HfO₂ with an oxide layer of 50% Ta and 50% Y, at 3.6×10¹⁴ cations/cm²", "family": "thinner and thicker dipole layers between amorphous silica and largely crystalline hafnia", "design": {"dopant": "Y", "codopant": "Ta", "share": 50, "cations": 4}, "added_cations_1e14_per_cm2": {"Ta": 1.81, "Y": 1.81}, "method": "Learned potentials made this structure. NEP89 quenched the two films, and PET-MAD relaxed them, and then, with every mass set to 25 u, melted the middle of the stack at 5000 K, held it at 3200 K for 4.5 ps, cooled it to 1400 K in 9 ps and then to 100 K, and relaxed it. r²SCAN at 500 eV (PAW, Γ point, dipole correction) then relaxed it for up to 12 steps, towards 0.12 eV/Å. Atoms tagged 0 stayed where the potentials put them, and those tagged 2 moved as one body. The undoped stacks' and crystalline oxides' values were calculated beforehand in the DFT code, with the same PAW files. A threshold shift is the vacuum step of a blank, which is the same stack with a layer of HfO₂, less this stack's. The blank's layer has as many cations as this one. What HSE06 adds to the blank is taken from a blank with eight. No cell was tested for whether bonds still join the silica to the hafnia.", "check_against_measurements": "At this dose the method failed its check. With La, Al and Y, mean shifts from the blank were 0.165 V off, where predicting no shift gives 0.166, though the three came out in the measured order. From the stack with no layer, which wasn't the check's zero, they were 0.05 V off. The measured values were interpolated or scaled from other doses, and the other elements and quantities are unchecked at this one. Measured with Ta alone, in other stacks: about +0.1 V from a cap of unknown dose (Sato et al., VLSI Symposium 2008). Measured with Y alone, in other stacks: −0.14 V for 0.1 nm of its oxide, and −0.22 V for 0.7 nm (Zheng et al., IEEE Transactions on Electron Devices, 2022).", "limits": "There is no silicon channel, gate metal or fixed charge, and the layer was put at the interface by hand. The potentials have no explicit long-range electrostatics. PET-MAD's energies favour large dipoles more than r²SCAN's do, so it probably exaggerates differences between layers. The slab's free faces can set its gap. The melt's height is fixed by an assumed volume for each oxide, which the added thickness mostly repeats.", "note": "This is one small glass. Its step scatters from glass to glass by 0.6 to 1.2 V, depending on the layer, so only the mean of many is a prediction. A state's shares are as the DFT code divides it among the atoms, and another division would give other shares.", "zero_of_the_shifts": "The blank only adds HfO₂ to HfO₂, which should shift nothing, yet its vacuum step lies 0.21 ± 0.05 V from that of the stack with no layer, for an unknown cause. So the zero of these shifts is unsure by about that much, and those from the blank were mostly more negative than the measured ones. This layer's mean shift is negative from the blank and positive from the stack with no layer, so the calculation doesn't show which way it moves a threshold.", "threshold_shift_of_all_cells_V": {"mean": -0.13, "standard_error": 0.082, "cells": 127, "mean_from_the_stack_with_no_layer": 0.084}, "r2SCAN": {"vacuum_step_hafnia_less_silica_eV": -1.617, "slab_gap_eV": 4.226, "highest_filled_state_shares": {"O": 0.94, "Si": 0.01, "Hf": 0.04, "Ta": 0.0, "Y": 0.02}, "lowest_empty_state_shares": {"O": 0.39, "Si": 0.01, "Hf": 0.57, "Ta": 0.03, "Y": 0.0}, "threshold_shift_V": 0.229, "largest_force_left_eV_per_angstrom": 0.108, "dopants": {"Ta": {"effective_coordination_number": 3.82, "oxygen_bond_angstrom": 1.847, "share_of_its_oxygens_on_Si": 0.25, "share_of_its_oxygens_on_Hf": 0.75}, "Y": {"effective_coordination_number": 5.5, "oxygen_bond_angstrom": 2.246, "share_of_its_oxygens_on_Si": 0.1, "share_of_its_oxygens_on_Hf": 0.8}}, "Si_O_Si_bridges": 43, "oxygens_on_one_Si": 10, "O_O_bonds": 0}, "structure_from_the_learned_potentials": {"cell_angstrom": [10.5, 10.5, 28.0], "elements": "O O Si O Si O O O O O Si Si O O O O O O O Si O O Si O O O O O Si O O O O Si O Si O Si O O Si O O O Si O O O Si O Si Si Si Si Si O O O O O O O O O Si Si Si Si O Si O Si O O O Hf O O O O O O O Hf Hf O O O O O Hf Hf O O O O O O Hf Hf O O Hf O Hf O O Hf Hf O Hf Hf O O Hf O Hf O O Hf O O O O O O Hf O Hf O O Hf O O O Hf O Hf Hf O O Hf Hf O Ta O Y O O Ta O O O O O Y", "tags": "111011001000011111000100110010101011101010011011010000000011000001111111212212121112222111212211112111111221122112221222212122221122111211222112111111111111", "positions_angstrom": [[2.37, 4.831, 12.662], [10.181, 3.931, 9.187], [1.813, 0.587, 9.46], [2.556, 7.418, 8.702], [10.325, 2.709, 10.249], [1.489, 9.437, 14.715], [2.048, 0.667, 7.875], [3.734, 3.728, 5.941], [1.627, 9.54, 9.836], [0.396, 8.59, 7.658], [4.088, 7.032, 8.352], [5.14, 9.681, 6.823], [4.251, 5.845, 7.264], [2.432, 0.913, 13.17], [4.322, 9.895, 11.92], [0.744, 3.175, 11.474], [0.166, 7.482, 9.998], [0.384, 6.674, 15.191], [7.866, 5.01, 7.552], [4.957, 4.532, 6.626], [5.914, 10.472, 8.024], [8.209, 0.014, 9.342], [1.022, 4.642, 8.515], [4.654, 8.32, 7.562], [6.394, 1.786, 10.352], [6.234, 9.116, 10.212], [7.579, 8.41, 7.853], [7.849, 2.363, 8.292], [0.169, 1.547, 17.804], [9.134, 9.117, 5.781], [2.582, 0.101, 16.901], [1.551, 3.405, 7.603], [6.914, 4.423, 9.845], [1.189, 8.236, 9.006], [6.74, 0.264, 12.345], [10.485, 7.219, 11.585], [6.421, 8.309, 12.696], [7.139, 3.821, 8.372], [5.552, 5.047, 11.916], [9.204, 5.132, 5.409], [1.343, 4.694, 11.468], [6.347, 9.361, 5.747], [3.873, 10.435, 6.15], [0.005, 5.611, 11.735], [5.886, 9.488, 11.757], [7.524, 7.031, 5.666], [7.32, 6.666, 10.913], [1.868, 4.995, 9.878], [2.306, 0.413, 6.291], [2.929, 1.145, 10.49], [7.704, 5.474, 6.004], [7.001, 9.549, 8.847], [0.225, 5.644, 5.797], [2.143, 3.384, 6.062], [7.676, 8.526, 6.228], [5.615, 3.677, 7.843], [6.231, 4.824, 5.597], [2.024, 1.841, 5.558], [4.98, 6.474, 9.626], [8.87, 2.209, 10.756], [0.423, 7.21, 5.341], [0.58, 5.734, 7.391], [1.295, 9.807, 5.626], [1.266, 4.502, 5.232], [0.193, 8.676, 6.066], [6.103, 5.659, 10.528], [7.639, 7.275, 12.382], [7.853, 1.544, 9.68], [9.14, 7.89, 12.207], [6.199, 1.738, 11.95], [4.657, 1.973, 12.311], [3.49, 0.834, 11.996], [9.162, 6.94, 20.933], [5.864, 5.577, 17.113], [7.413, 9.692, 22.706], [5.665, 8.404, 22.327], [3.938, 8.328, 18.69], [2.167, 4.42, 20.743], [7.436, 8.247, 19.013], [3.917, 2.01, 22.765], [5.909, 8.148, 16.972], [3.898, 0.343, 19.105], [5.646, 2.827, 16.984], [9.169, 3.161, 22.331], [0.414, 0.576, 21.232], [5.671, 4.412, 20.746], [0.418, 2.01, 22.76], [9.055, 5.522, 17.147], [2.885, 2.348, 15.667], [0.23, 0.4, 19.007], [9.163, 8.404, 22.325], [9.177, 9.282, 18.697], [3.91, 9.694, 22.701], [7.414, 7.252, 22.753], [2.002, 7.934, 16.999], [7.575, 6.249, 13.61], [3.858, 3.066, 18.689], [7.589, 0.293, 18.906], [7.414, 5.821, 21.227], [7.218, 1.662, 17.404], [3.254, 6.833, 14.763], [2.196, 5.241, 16.858], [3.945, 1.563, 17.328], [9.289, 2.428, 17.773], [2.248, 9.365, 18.484], [3.912, 7.254, 22.753], [3.914, 4.449, 22.698], [2.261, 4.328, 18.621], [1.575, 0.898, 15.03], [0.41, 9.695, 22.697], [3.913, 5.823, 21.227], [5.654, 9.402, 18.583], [7.428, 5.602, 19.135], [7.419, 2.008, 22.768], [3.915, 0.576, 21.239], [0.416, 4.451, 22.694], [7.414, 6.882, 17.48], [5.668, 9.662, 20.748], [2.165, 6.942, 20.929], [5.669, 3.158, 22.333], [2.167, 1.69, 20.944], [7.273, 3.122, 18.871], [5.664, 6.936, 20.936], [0.417, 8.263, 18.88], [2.162, 9.666, 20.743], [9.167, 4.415, 20.743], [2.168, 3.162, 22.329], [5.668, 1.687, 20.951], [6.467, 4.628, 13.63], [1.305, 2.631, 18.113], [9.165, 1.691, 20.947], [7.416, 0.573, 21.24], [0.4, 5.383, 18.987], [5.62, 0.354, 17.17], [4.964, 4.528, 14.737], [2.164, 8.406, 22.322], [8.195, 3.903, 14.88], [5.584, 4.245, 18.556], [0.414, 5.825, 21.221], [7.419, 4.448, 22.701], [9.159, 9.666, 20.746], [8.995, 4.271, 18.671], [0.323, 6.803, 17.261], [0.415, 7.255, 22.749], [8.619, 2.291, 14.253], [1.254, 7.746, 12.457], [2.906, 4.437, 14.694], [7.158, 2.707, 12.871], [9.131, 8.074, 17.059], [1.656, 7.677, 14.316], [3.913, 5.577, 19.048], [10.448, 2.038, 14.194], [0.433, 1.377, 9.615], [0.104, 0.697, 16.47], [7.921, 1.198, 15.533], [4.009, 6.887, 16.961]]}, "structure_after_r2SCAN": {"cell_angstrom": [10.5, 10.5, 28.0], "elements": "O O Si O Si O O O O O Si Si O O O O O O O Si O O Si O O O O O Si O O O O Si O Si O Si O O Si O O O Si O O O Si O Si Si Si Si Si O O O O O O O O O Si Si Si Si O Si O Si O O O Hf O O O O O O O Hf Hf O O O O O Hf Hf O O O O O O Hf Hf O O Hf O Hf O O Hf Hf O Hf Hf O O Hf O Hf O O Hf O O O O O O Hf O Hf O O Hf O O O Hf O Hf Hf O O Hf Hf O Ta O Y O O Ta O O O O O Y", "tags": "111011001000011111000100110010101011101010011011010000000011000001111111212212121112222111212211112111111221122112221222212122221122111211222112111111111111", "positions_angstrom": [[2.35, 4.936, 12.595], [10.182, 3.922, 9.181], [1.799, 0.584, 9.45], [2.556, 7.418, 8.702], [10.321, 2.708, 10.254], [1.212, 9.598, 14.596], [2.048, 0.667, 7.875], [3.734, 3.728, 5.941], [1.629, 9.539, 9.837], [0.396, 8.59, 7.658], [4.088, 7.032, 8.352], [5.14, 9.681, 6.823], [4.251, 5.845, 7.264], [2.407, 0.929, 13.104], [4.313, 9.926, 11.892], [0.745, 3.208, 11.462], [0.127, 7.497, 9.965], [0.303, 6.802, 15.074], [7.866, 5.01, 7.552], [4.957, 4.532, 6.626], [5.914, 10.472, 8.024], [8.205, 0.016, 9.35], [1.022, 4.642, 8.515], [4.654, 8.32, 7.562], [6.375, 1.798, 10.31], [6.235, 9.122, 10.212], [7.579, 8.41, 7.853], [7.849, 2.363, 8.292], [0.074, 1.781, 17.672], [9.134, 9.117, 5.781], [2.515, 0.28, 16.73], [1.551, 3.405, 7.603], [6.923, 4.44, 9.841], [1.189, 8.236, 9.006], [6.719, 0.321, 12.322], [10.437, 7.247, 11.549], [6.414, 8.362, 12.701], [7.139, 3.821, 8.372], [5.544, 5.075, 11.905], [9.204, 5.132, 5.409], [1.308, 4.738, 11.433], [6.347, 9.361, 5.747], [3.873, 10.435, 6.15], [-0.043, 5.638, 11.704], [5.879, 9.526, 11.746], [7.524, 7.031, 5.666], [7.312, 6.683, 10.928], [1.856, 5.028, 9.862], [2.306, 0.413, 6.291], [2.933, 1.168, 10.438], [7.704, 5.474, 6.004], [7.001, 9.549, 8.847], [0.225, 5.644, 5.797], [2.143, 3.384, 6.062], [7.676, 8.526, 6.228], [5.615, 3.677, 7.843], [6.231, 4.824, 5.597], [2.024, 1.841, 5.558], [4.992, 6.488, 9.615], [8.86, 2.217, 10.763], [0.423, 7.21, 5.341], [0.58, 5.734, 7.391], [1.295, 9.807, 5.626], [1.266, 4.502, 5.232], [0.193, 8.676, 6.066], [6.107, 5.673, 10.519], [7.616, 7.312, 12.388], [7.852, 1.548, 9.679], [9.112, 7.929, 12.198], [6.156, 1.785, 11.901], [4.617, 2.006, 12.26], [3.474, 0.857, 11.944], [9.057, 7.187, 20.776], [5.783, 5.81, 16.967], [7.308, 9.94, 22.549], [5.56, 8.651, 22.17], [3.84, 8.562, 18.541], [2.062, 4.667, 20.586], [7.35, 8.499, 18.849], [3.811, 2.257, 22.608], [5.808, 8.391, 16.824], [3.775, 0.579, 18.951], [5.541, 3.053, 16.844], [9.064, 3.408, 22.174], [0.309, 0.823, 21.075], [5.565, 4.659, 20.589], [0.313, 2.257, 22.603], [8.946, 5.75, 16.989], [2.785, 2.536, 15.527], [0.129, 0.66, 18.895], [9.058, 8.652, 22.168], [9.083, 9.544, 18.527], [3.805, 9.941, 22.544], [7.309, 7.5, 22.596], [1.895, 8.145, 16.846], [7.539, 6.307, 13.636], [3.762, 3.303, 18.546], [7.477, 0.544, 18.759], [7.309, 6.068, 21.07], [7.117, 1.897, 17.25], [3.195, 7.055, 14.654], [2.137, 5.444, 16.724], [3.839, 1.797, 17.186], [9.204, 2.67, 17.628], [2.152, 9.585, 18.331], [3.806, 7.502, 22.596], [3.809, 4.697, 22.542], [2.168, 4.554, 18.481], [1.482, 1.039, 14.913], [0.305, 9.943, 22.54], [3.808, 6.07, 21.07], [5.559, 9.639, 18.428], [7.336, 5.856, 18.98], [7.313, 2.255, 22.611], [3.81, 0.823, 21.082], [0.311, 4.698, 22.537], [7.318, 7.131, 17.316], [5.563, 9.91, 20.591], [2.06, 7.19, 20.772], [5.564, 3.406, 22.176], [2.062, 1.938, 20.788], [7.18, 3.371, 18.713], [5.559, 7.184, 20.779], [0.307, 8.513, 18.731], [2.057, 9.913, 20.586], [9.062, 4.662, 20.586], [2.062, 3.409, 22.172], [5.562, 1.934, 20.794], [6.426, 4.687, 13.637], [1.239, 2.841, 17.947], [9.06, 1.938, 20.79], [7.311, 0.82, 21.083], [0.302, 5.624, 18.827], [5.514, 0.592, 17.033], [4.881, 4.694, 14.682], [2.058, 8.654, 22.165], [8.105, 3.878, 14.875], [5.487, 4.478, 18.403], [0.308, 6.072, 21.064], [7.314, 4.696, 22.544], [9.053, 9.913, 20.589], [8.887, 4.516, 18.516], [0.205, 7.032, 17.123], [0.31, 7.502, 22.592], [8.53, 2.29, 14.165], [1.217, 7.804, 12.383], [2.824, 4.616, 14.628], [7.076, 2.782, 12.813], [9.04, 8.314, 16.901], [1.565, 7.851, 14.244], [3.813, 5.815, 18.896], [10.359, 2.091, 14.062], [0.418, 1.366, 9.632], [0.005, 0.85, 16.393], [7.845, 1.205, 15.46], [3.925, 7.108, 16.82]]}, "run_times": ["melt and quench of 2 cells with the learned potential PET-MAD, 64 runs (156 atoms): 2,221 to 5,518 s each on 4 vCPUs (AMD EPYC, Intel Xeon).", "r²SCAN relaxation, 127 runs (156 atoms): 96 to 543 s each on 16 vCPUs (AMD EPYC, Intel Xeon).", "HSE06 single point, 4 runs (156 atoms): 345 to 803 s each on 16 vCPUs (AMD EPYC, Intel Xeon)."]}